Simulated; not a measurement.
{"formula": "Cu3SbSe4", "space_group": "I-42m", "property": "relaxed structure and ground state", "method": {"name": "r²SCAN+rVV10", "program": "dft", "spin_orbit_shift_from": {"band gap": "r²SCAN+rVV10+SOC", "formation energy": "r²SCAN+rVV10+SOC"}, "in_general": "The crystal is relaxed with density functional theory in a plane-wave PAW code, using r²SCAN+rVV10, with spin. That is r²SCAN, a meta-GGA functional, with the nonlocal rVV10 term for dispersion forces. DFT starts from a learned potential's guess (PET-MAD or PET-OMat) where that lies near the starting structure, and from the starting structure too where the guess goes far. A few collinear magnetic orders are tried wherever a moment survives, and the relaxation keeps the starting symmetry unless such an order lowers it. All this is at 0 K, for perfectly ordered crystals, without zero-point energy, spin–orbit coupling or a Hubbard U."}, "structure": {"cell": {"a": 5.637, "c": 11.226}, "sites": [["Cu", "2a", 0, 0, 0], ["Cu", "4d", 0, 0.5, 0.25], ["Sb", "2b", 0, 0, 0.5], ["Se", "8i", 0.2336, 0.2336, 0.1339]], "relaxed_in": "r²SCAN+rVV10", "starting_structure": "a measured one from the Crystallography Open Database", "before_relaxation": {"space_group": "I-42m", "cell": {"a": 5.661, "c": 11.28}, "sites": [["Cu", "2a", 0, 0, 0], ["Cu", "4d", 0, 0.5, 0.25], ["Sb", "2b", 0, 0, 0.5], ["Se", "8i", 0.2421, 0.2421, 0.1313]]}}, "values": {"volume_Å3_per_atom": 22.3, "density_g_per_cm3": 5.85, "formation_energy_eV_per_atom": -0.216, "cohesive_energy_eV_per_atom": 3.47, "band_gap_eV": 0.0, "formation_energy_with_spin_orbit_eV_per_atom": -0.214, "band_gap_with_spin_orbit_eV": 0.0, "magnetic_order": "none"}, "measured": ["Measured at an unlisted temperature: a = 5.661 Å and c = 11.280 Å (Zeitschrift für Kristallographie 209, 685, 1994; COD 8104120). The relaxed volume is 1.3% smaller. In the measured cell, the relaxed fractional coordinates put every atom within 0.08 Å of its measured place."], "notes_on_the_results": {"notes": ["Relaxed Cu₃SbSe₄: space group I-42m, 8 atoms in the primitive cell, 22.30 Å³ per atom, 5.85 g/cm³", "Neighbours: Cu1 has 4 Se at 2.39 Å [CuSe₄ tetrahedron, angles 102 to 113°]. Cu2 has 4 Se at 2.39 Å [CuSe₄ tetrahedron, angles 107 to 114°]. Sb has 4 Se at 2.60 Å [SbSe₄ tetrahedron]. Se has 3 Cu at 2.39 Å and 1 Sb at 2.60 Å. The shortest Cu–Cu distance is 3.98 Å and Cu–Sb 3.98 Å.", "Formation energy: −0.216 eV per atom, from fcc Cu (space group Fm-3m), rhombohedral Sb (space group R-3m) and trigonal Se (space group P3_121).", "Magnetism: no moments. No lower state came from starting with parallel spins.", "Band gap (r²SCAN+rVV10): none, as the valence and conduction bands overlap, by at least 0.50 eV. The density of states at the Fermi level, averaged over about 0.1 eV, is 0.23 per eV per atom.", "Band gap in r²SCAN+rVV10, with spin–orbit coupling: none, as the valence and conduction bands overlap by at least 0.52 eV. Without it there is none, as they overlap by at least 0.50 eV. The two overlaps come from different k-points, so a change in them needn't all be the coupling's. The coupling hardly changes the density of states at the Fermi level.", "In r²SCAN+rVV10 the coupling raises the formation energy by 0.002 eV per atom, to −0.214."]}, "run_times": {"this_calculation": ["r²SCAN+rVV10 single point, 5 runs (8 atoms): from 16 s (200 k-points, light settings) to 95 s (200 k-points, spin-polarised, light settings) on 4 vCPUs (Intel Xeon), summing to 4.2 min.", "r²SCAN+rVV10 relaxation (8 atoms, 200 k-points, 5 steps): 71 s on 16 vCPUs (Intel Xeon).", "r²SCAN+rVV10 single point with band energies, 2 runs (8 atoms, 245 k-points): 26 s (bands at 114 k-points) and 30 s (bands at 392 k-points) on 16 vCPUs.", "r²SCAN+rVV10 single point with band energies, 2 runs (8 atoms, 245 k-points): 25 s (bands at 8 k-points) and 36 s (bands at 11 k-points) on 4 vCPUs (Intel Xeon).", "r²SCAN+rVV10 single point with density of states (8 atoms, 5×5×5 k-mesh, 10×10×10 k-mesh for the density of states): 48 s on 4 vCPUs (Intel Xeon).", "r²SCAN+rVV10+SOC single point with density of states (8 atoms, 5×5×5 k-mesh, 10×10×10 k-mesh for the density of states): 52 s on 16 vCPUs (AMD EPYC).", "r²SCAN+rVV10+SOC single point with band energies (8 atoms, 5×5×5 k-mesh, bands at 11 k-points): 23 s on 16 vCPUs (AMD EPYC).", "Together these used 78 vCPU-minutes."]}}